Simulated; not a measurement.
{"formula": "Ba2LaMoO6", "space_group": "P2_1/c", "property": "effective masses", "method": {"name": "r²SCAN+U without spin–orbit coupling or phonons, as the bare bands' conductivity masses, averaged over each edge's carriers at 300 K", "program": "The DFT code and BoltzTraP2 26.3.1"}, "notes": ["A carrier's mass is the harmonic mean over directions.", "The distance to the next band is the least at one k-point, among the states within 0.1 eV of the edge.", "A density-of-states mass is that of one band with both spins which would hold as many carriers.", "The moments are held in their order, which a real crystal may have lost at 300 K. Another order, even of nearly the same energy, can halve or double a heavy mass.", "These masses can depend strongly on the U, and with the same U two codes differed by a quarter in one of our tests. Real carriers in such a crystal may hop as small polarons, which are left out.", "Coordinates of k are in the reciprocal axes of the conventional cell.", "The remaining notes are on the crystal's structure and ground state.", "The gap in r²SCAN+U may be too narrow, but a U on Mo or W can also open a gap in a crystal that is really a metal.", "r²SCAN+U can choose the wrong magnetic order, or give one to a crystal that really has none.", "A U can give moments to a compound with one d electron that really has none, as it does the metal SrVO₃, and VO₂, whose ions really pair."], "caution": "Some of these results are doubtful; see the notes after them.", "values": {"electron_mass_mₑ": 1.1, "electron_masses_by_direction_mₑ": {"at 7° from the normal to the ab plane": 5.3, "across that direction": 0.75}, "electron_density_of_states_mass_mₑ": 0.86, "effective_density_of_conduction_states_at_300_K_per_cm3": 2e+19, "conduction_bottom_at": "Γ", "distance_to_the_next_conduction_band_of_its_spin_eV": 0.0, "distance_to_the_conduction_bottom_of_the_other_spin_eV": 0.48, "hole_mass_mₑ": 5.3, "hole_masses_by_direction_mₑ": {"at 4° from the normal to the ab plane": 3.0, "at 4° from a": 6.8, "along b": 12}, "hole_density_of_states_mass_mₑ": 8.0, "effective_density_of_valence_states_at_300_K_per_cm3": 5.7e+20, "valence_top_at": "zone-boundary point k = (0, 0.5, 0.5)", "distance_to_the_next_valence_band_of_its_spin_eV": 0.0, "distance_to_the_valence_top_of_the_other_spin_eV": 1.69}, "structure": {"cell": {"a": 6.107, "b": 6.054, "c": 10.586, "beta": 125.17}, "sites": [["Ba", "4e", 0.2518, 0.0155, 0.7494], ["La", "2a", 0, 0, 0], ["Mo", "2d", 0.5, 0, 0.5], ["O", "4e", 0.2113, 0.0076, 0.2703], ["O", "4e", 0.2775, 0.7065, 0.032], ["O", "4e", 0.3361, 0.246, 0.5307]], "relaxed_in": "r²SCAN+U (U = 2.7 eV on Mo)", "starting_structure": "a calculated one from the Alexandria database"}, "ground_state": {"method": "r²SCAN+U", "program": "dft", "energy_above_hull_meV_per_atom": 19, "magnetic_order": "ferromagnetic"}, "notes_on_the_results": {"notes": ["Two bands of one spin meet at the valence top."], "on_the_method": {"known_error": "We have no test on magnets or on bands as narrow as its holes', whose masses depend strongly on the functional and the U, and whose real carriers often hop as small polarons."}}, "run_times": {"this_property": ["r²SCAN+U single point with band energies, 6 runs (20 atoms, 120 k-points, spin-polarised): from 16 s (bands at 1 k-point) to 77 s (bands at 320 k-points) on 16 vCPUs (AMD EPYC), summing to 5.0 min.", "BoltzTraP2, band interpolation and Boltzmann transport (20 atoms, 5 bands, 566 irreducible k-points): 7 s on 4 vCPUs (AMD EPYC).", "Together these used 81 vCPU-minutes."]}}